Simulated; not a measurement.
{"formula": "CoNiSi", "space_group": "Pnma", "property": "orbital make-up of the electronic states", "method": {"name": "r²SCAN, with Löwdin's projections of the states", "program": "our DFT code", "known_error": "In our tests on 61 crystals, our DFT code and VASP agreed within 0.05 eV on a centre and 1 point on a share nine times in ten, but another choice of orbitals often changes a share by 10 to 60% of itself, and typically moves a centre by 0.1 eV, or by 0.3 for an early metal's d and 0.7 for a metal's p."}, "notes": ["Our DFT code projects the states on free atoms' orbitals, made orthogonal by Löwdin's method, and our own script averages over energy, so counts and shares are approximate.", "A shell's centre is the mean energy of the middle 80% of its filled states, over all its element's atoms, and its marks are the means around their 10% and 90% points. Its count includes its share of the bonds, so a formally empty shell has one too.", "Energies are from the Fermi level, and states are counted down to −12 eV, or −17 for Si 3p. A shell may have gaps between its marks, so its centre is a mean and needn't be a level. Weight in a distant band can pull a mark far out, and the centre too.", "Densities of states are of both spins, and are converged to about 5%, except beside narrow peaks and in dips. Those at the Fermi level are averaged over about 0.1 eV, so beside a steep edge they take in its tail.", "The rest of the states lies in shells that aren't named, such as most elements' outer s, or in no orbital, as between the atoms. Most metals' empty p shells aren't projected on, so their neighbours' counts and shares take in part of that weight.", "The remaining notes are on the crystal's structure and ground state.", "A crystal with this formula and space group has been made, but this one began from another, predicted structure, and needn't have the same arrangement of atoms.", "r²SCAN puts the magnetic metals Cr, Fe and Co too low in energy beside many of their compounds, so one that has been made can seem unstable, most of all where that element is among its competing phases.", "r²SCAN can give a metal moments that are too large, or that the real one lacks, and can choose the wrong order."], "caution": "The crystal's structure or ground state is in some doubt; see the notes after the results.", "values": {"filled_shells": {"Co 3d": {"electrons_per_atom": 8.0, "centre_eV": -2.01, "lower_mark_eV": -4.4, "upper_mark_eV": -0.5}, "Ni 3d": {"electrons_per_atom": 8.9, "centre_eV": -2.07, "lower_mark_eV": -4.1, "upper_mark_eV": -0.6}, "Si 3p": {"electrons_per_atom": 3.0, "centre_eV": -4.91, "lower_mark_eV": -8.4, "upper_mark_eV": -1.8}}, "states_at_the_fermi_level_per_eV_per_atom": 0.59, "mean_states_per_eV_per_atom_in_ranges_from_the_fermi_level": {"−1.5 to 0 eV": 1.55, "−0.3 to 0 eV": 0.98, "0 to 0.3 eV": 0.49, "0 to 1.5 eV": 0.41}, "shares_at_the_fermi_level_percent": {"Co 3d": 49, "Ni 3d": 35, "Si 3p": 9, "the rest": 7}, "states_at_the_fermi_level_per_eV_per_atom_of_its_element": {"Co 3d": 0.87, "Ni 3d": 0.62, "Si 3p": 0.16}}, "structure": {"cell": {"a": 6.46, "b": 2.621, "c": 7.524}, "sites": [["Co", "4c", 0.1181, 0.25, 0.0959], ["Ni", "4c", 0.0485, 0.25, 0.6457], ["Si", "4c", 0.2597, 0.25, 0.37]], "relaxed_in": "r²SCAN", "starting_structure": "a calculated one from the Alexandria database"}, "ground_state": {"method": "r²SCAN", "program": "our DFT code", "energy_above_hull_meV_per_atom": 71, "magnetic_order": "ferromagnetic", "kind_of_order_is_decided_in_this_method": false}, "notes_on_the_results": {"notes": ["Within 1.5 eV of the Fermi level the density of states, per eV and atom and averaged over about 0.1 eV, is highest (2.17) at −1.00 eV. Within 1.5 eV of the Fermi level it is lowest (0.28) at the upper end of that range.", "The remaining notes are on the crystal's structure and ground state.", "Another structure of this formula, one from the Materials Project in space group Pnma too but with its atoms arranged differently, lies 65 meV per atom below the crystal.", "The magnetic order is undecided, since the lowest states are too close to rank with confidence."]}, "run_times": {"this_property": ["Our DFT code, r²SCAN single point with density of states (12 atoms, 390 k-points, 2,250-point k-mesh for the density of states, spin-polarised): 67 s on 16 vCPUs (AMD EPYC)."]}}